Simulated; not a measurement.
{"formula": "Y6FeGa2", "space_group": "P-62m", "property": "relaxed structure and formation energy", "method": {"name": "r²SCAN", "program": "dft", "known_error": "On magnetic metals in our tests, it missed measured formation enthalpies by 0.08 eV per atom and volumes by 2% on average. Its competing phases and elements may have used any of our builds. Put on one zero, their energies agreed within 0.13 meV per atom in nine of ten, but about one magnetic run in fifty ended in another state."}, "notes": ["A learned potential took the relaxation's first steps, and DFT finished it. No distortion of lower symmetry was looked for, except any that an order of spins or orbitals brings, so the crystal may be unstable against one.", "The hull is built from a list of measured and predicted phases of these elements, in the same method. Most of those were relaxed by a learned potential and then loosely by DFT, which in a few left the potential's cell as it was.", "In our tests the cohesive energies of 22 transition metals missed by 0.4 eV per atom on average, and a compound carries its elements' errors in proportion.", "The states at the Fermi level are averaged over about 0.1 eV.", "A label such as Y1 counts that element's sites, in the structure's order.", "The formation energy is relative to hcp Y (ferromagnetic in r²SCAN, unlike the real metal; the moments lower that metal by about 40 meV per Y atom), ferromagnetic bcc Fe and α-Ga.", "Our list of phases has no other structure of this formula, so none was compared.", "r²SCAN puts the magnetic metals Cr, Fe and Co too low in energy beside many of their compounds, so one that has been made can seem unstable, most of all where that element is among its competing phases. In our tests, the formation energies of CoSb, Co₂P, Zr₂Co, HfCo₂, FeGe, FeSi and Cr₃Si lay about 0.1 to 0.2 eV per atom above measured ones, but those of Pt's alloys with Cr or Fe (CrPt₃, FePt, FePt₃ and Fe₃Pt) lay about as far below.", "r²SCAN can give a metal moments that are too large, or that the real one lacks, and can choose the wrong order."], "caution": "Some of these results are doubtful; see the notes after them.", "structure": {"cell": {"a": 7.817, "c": 4.411}, "sites": [["Y", "3f", 0.4131, 0, 0], ["Y", "3g", 0.7497, 0, 0.5], ["Fe", "1a", 0, 0, 0], ["Ga", "2d", "1/3", "2/3", 0.5]], "relaxed_in": "r²SCAN", "before_relaxation": {"source": "a calculated one from the Alexandria database", "space_group": "P-62m", "cell": {"a": 7.88, "c": 4.3}, "sites": [["Y", "3f", 0.4083, 0, 0], ["Y", "3g", 0.7521, 0, 0.5], ["Fe", "1a", 0, 0, 0], ["Ga", "2d", "1/3", "2/3", 0.5]]}}, "values": {"formation_energy_eV_per_atom": -0.294, "energy_above_hull_meV_per_atom": 72, "cohesive_energy_eV_per_atom": 4.19, "band_gap_eV": 0.0, "states_at_fermi_level_per_eV_per_atom": 0.78, "unenhanced_sommerfeld_coefficient_mJ_per_K2_per_mol_of_atoms": 1.84, "density_g_per_cm3": 5.18, "volume_Å3_per_atom": 25.93, "magnetic_order": "antiferromagnetic", "kind_of_order_is_decided_in_this_method": true, "net_moment_μB_per_formula_unit": 0.0, "dimensions_of_bonding": 3, "is_polar": false, "nearest_neighbours_Å": {"Y–Fe": 2.95, "Y–Ga": 2.98}, "neighbours": {"Y1": "4 Ga at 3.23 Å, 1 Fe at 3.23 Å and 6 Y (2 at 3.43 and 4 at 3.58 Å)", "Y2": "2 Fe at 2.95 Å, 2 Ga at 2.98 Å and 8 Y (2 at 3.39, 2 at 3.43 and 4 at 3.58 Å)", "Fe": "9 Y (6 at 2.95 and 3 at 3.23 Å) [tricapped trigonal prism]", "Ga": "9 Y (3 at 2.98 and 6 at 3.23 Å) [tricapped trigonal prism]"}, "lowest_mixture_of_other_formulas": [{"formula": "Y3Ga2", "space_group": "I4/mcm", "share_of_atoms": 0.556, "formation_energy_eV_per_atom": -0.653, "structure_is_from": "the Materials Project"}, {"formula": "Y", "share_of_atoms": 0.304}, {"formula": "Y6Fe23", "space_group": "Fm-3m", "share_of_atoms": 0.14, "formation_energy_eV_per_atom": -0.017, "structure_is_from": "the Materials Project"}], "energy_above_that_mixture_meV_per_atom": 72}, "notes_on_the_results": {"notes": ["In its magnetic order, a distortion strains the crystal by up to 0.3%, which is averaged out in the structure that is given."]}, "run_times": {"relaxation_and_ground_state": ["The learned potential PET-OMat, first guess at the structure, which DFT may not use (9 atoms): 10 s on 4 vCPUs (AMD EPYC).", "r²SCAN single point, 5 runs (9 atoms): from 23 s (200 k-points, light settings) to 74 s (360 k-points, spin-polarised, light settings) on 4 vCPUs (Intel Xeon), summing to 3.5 min.", "r²SCAN single point, 6 runs (spin-polarised): from 16 s (9 atoms, 539 k-points) to 97 s (18 atoms, 210 k-points) on 16 vCPUs, summing to 3.8 min.", "r²SCAN relaxation, 2 runs (spin-polarised, 5 steps): 15 s (9 atoms, 225 k-points) and 23 s (18 atoms, 84 k-points) on 16 vCPUs (AMD EPYC).", "r²SCAN single point with band energies (18 atoms, 210 k-points, bands at 108 k-points, spin-polarised): 93 s on 16 vCPUs (AMD EPYC).", "Together these used 1.8 vCPU-hours."]}}